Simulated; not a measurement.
{"formula": "Pb6Se5S", "space_group": "C2/m", "property": "electric field gradients and quadrupole couplings", "method": {"name": "r²SCAN+rVV10", "program": "dft", "known_error": "In our tests on 74 crystals, 83 quadrupole couplings of various elements lay typically 10% from the measured ones, and within 25% four times in five, though small ones can be far off."}, "notes": ["The gradients are for atoms at rest. Vzz is the tensor's principal value of largest size. A coupling is the size of eQVzz/h, for the isotope's tabulated quadrupole moment Q (Stone, IAEA, INDC(NDS)-0833, 2021). A site's number counts its element's sites in the structure's order.", "Spin–orbit coupling is left out, which can move the gradients at and beside Pb. In our tests it moved some heavy elements' by next to nothing, and Bi's in Bi₂Se₃ by over half.", "We haven't compared a gradient at Pb1 and Pb2 with measurement, so the known error doesn't cover it.", "The remaining notes are on the crystal's structure and ground state.", "Without spin–orbit coupling, the gap in r²SCAN+rVV10 of a compound of Pb, Bi or Po can be far wider than the real one, as it is in PbTe and Bi₂Te₃.", "With spin–orbit coupling a gap in r²SCAN+rVV10 is usually too narrow, so it needn't be nearer the real one than the gap without."], "caution": "Some of these results are doubtful; see the notes after them.", "values": {"sites": {"Pb1": {"Vzz_1e21_V_per_m2": 5.17, "asymmetry": 0.0}, "Pb2": {"Vzz_1e21_V_per_m2": 4.46, "asymmetry": 0.15}, "Se1": {"Vzz_1e21_V_per_m2": 1.77, "asymmetry": 0.15}, "Se2": {"Vzz_1e21_V_per_m2": 0.93, "asymmetry": 0.94}, "Se3": {"Vzz_1e21_V_per_m2": -1.18, "asymmetry": 0.1}, "S": {"Vzz_1e21_V_per_m2": 0.22, "asymmetry": 0.5, "Vzz_axis": "at 27° to its shortest bond (to Pb)", "isotope": "33S", "quadrupole_coupling_size_MHz": 0.373, "highest_NQR_line_MHz": 0.194}}}, "structure": {"cell": {"a": 7.481, "b": 12.962, "c": 7.48, "beta": 109.49}, "sites": [["Pb", "4i", 0.2554, 0, 0.7465], ["Pb", "8j", 0.2458, 0.3364, 0.7469], ["Se", "2a", 0, 0, 0], ["Se", "4g", 0, 0.3307, 0], ["Se", "4h", 0, 0.1659, 0.5], ["S", "2d", 0, 0.5, 0.5]], "relaxed_in": "r²SCAN+rVV10", "starting_structure": "a calculated one from the Alexandria database"}, "ground_state": {"method": "r²SCAN+rVV10", "program": "dft", "energy_above_hull_meV_per_atom": 3, "magnetic_order": "none"}, "notes_on_the_results": {"notes": ["By Löwdin's projections, S's p orbital along the axis of Vzz holds 1.56 electrons, and the two across it 1.57 each on average. These counts move charge from anions to cations, so they compare only between sites with like neighbours, and to about 0.03 electron. In our tests an imbalance of under 0.2 electron followed the gradient poorly.", "Where the asymmetry is near 1, Vzz's sign and axis say little."]}, "run_times": {"this_property": ["r²SCAN+rVV10 single point with electric field gradients (12 atoms, 5×5×5 k-mesh): 15 s on 16 vCPUs (Intel Xeon).", "r²SCAN+rVV10 single point (12 atoms, 5×5×5 k-mesh): 17 s on 16 vCPUs (Intel Xeon).", "Together these used 8.5 vCPU-minutes."]}}